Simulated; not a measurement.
{"step": "AlCl* → Al* + Cl*", "covered_by": "O*, 9 in the cell, or 8.9 a nm²", "face": "RhAl(110)", "about": "Part of a network of reactions for the thermal atomic layer deposition of RhAl on itself. The slab was cut from the crystal at rev-vdW-DF2's lattice (a = 2.990 Å), and is 6.4 Å thick, with its lowest 50% of atoms held and Al and Rh outermost. In rev-vdW-DF2 it had the lowest surface energy of 8 endings of 5 low-index faces that aren't polar, each in its smallest cell, at chemical potentials midway between those of the film's equilibria with its two neighbouring solids. In rev-vdW-DF2's tests of this slab with Cl, CO and an adatom, a finer k-mesh than the energies' moved an energy of adsorption by up to 0.04 eV (2.3%), a wider cell (where the site was the same) by 0.009 eV (0.5%), and more held layers by 0.06 eV (3.7%), where the percentages are of those energies' mean size.", "method": "Plane-wave PAW DFT in our DFT code. rev-vdW-DF2 made the structures and vibrations, from starts that learned potentials proposed, and r²SCAN+rVV10, optB88-vdW and RPBE are single points on those structures. optB88-vdW is close kin to rev-vdW-DF2, so their agreement shows little. RPBE has no dispersion, so it binds large fragments too weakly, to the slab and to each other. A star marks what is adsorbed. Energies are electronic, with no zero-point energy unless they say so. PET-MAD ran with D3 dispersion. The slab is Al32Rh32, with its lowest 32 atoms held, in a cell of 1.01 nm² by 25 Å, with a dipole correction. Its k-mesh is 2×2 shifted for structures and 3×3 for energies, which are extrapolated from a Gaussian smearing of 0.2 eV. Each energy had a search for lower electronic states. rev-vdW-DF2's also tested for a magnet, and the other methods have spin only where it found one. In a bond or a structure the slab's atoms are marked (s) and the layer's (l), and z is from the slab's highest atom under the layer alone. Atoms count as bonded within 1.22 times the sum of their covalent radii plus 0.1 Å, and hollows of different stacking aren't told apart. Wavenumbers are with the slab held still, so by the reduced mass the stretch of a bond to one of its atoms is too low, by up to about half where that atom is much the lighter. The layer is held still too, so the stretch of a heavy atom's bond to one of its light atoms can be several times too low. The layer's copies are spectators, and whatever the equation names is added to them. Every structure has that same count, which stay whole on the slab but are arranged anew, and its energy is taken against the layer alone, as its own search arranged it, which needn't be the lowest way. What is added can squeeze the spectators into the rest of a small cell, which can cost more than on a wide face at this coverage. Only a metal atom that is added, bare or in a complex, may bond to spectators, and not if one of its ligands is their like. Any other bond to one counts as another species, and so as another step. Whether such a layer would form, or last at a process's temperature, isn't tested here. Each reactant and product is at its lowest found, in a cell of its own with the whole layer.", "the_layer_alone_in_rev-vdW-DF2": {"copies_by_their_bonds": {"O to 2 Al and 1 Rh": 8, "O to 2 Al": 1}, "it_rebuilds_the_face": "It moves atoms of the slab by up to about 1.4 Å."}, "search": "The learned potential PET-MAD began 18 scans and 40 guesses with the bonds half made, tried tops in 112 further arrangements of the spectators, and refined the lowest. DFT tried 2 of its lowest paths, and a lower one may exist. Moves between sites, of the spectators too, are taken to be faster than the step.", "known_errors": ["Against 15 barriers of small molecules on Ru, Rh, Ir and NiAl, derived from measurements (three are those of functionals that match molecular beams, one of them RPBE), the mean absolute error was 0.41 eV (46% of the mean size) in rev-vdW-DF2, 0.50 (55%) in r²SCAN+rVV10, 0.35 (39%) in optB88-vdW and 0.16 (18%) in RPBE. On average rev-vdW-DF2 put the 7 from the gas 0.56 eV (77%) too low, the 5 splittings on the surface 0.29 eV (31%) too low and the 3 recombinations 0.28 eV (22%) too high. In rev-vdW-DF2, 29 differences between them of over 0.2 eV (0.87 on average) were 58% off, and 86% had the right sign. So rev-vdW-DF2 missed our pass mark (0.2 eV and 25%, with differences under 50% off and 85% right in sign). RPBE met it. Trends between faces are barely tested. No measured case had a halogen, a precursor or a large ligand, or was on Mo or a silicide.", "In all 26 whole reactions that were checked against tabulated enthalpies (of metal halides, carbonyls and RuO₄), all four methods put the way from the gaseous precursor to the film too far uphill, by a mean 1.6 to 1.9 eV a molecule (47% to 57% of the mean size). Their spread doesn't show this error, and how it's shared among the steps is unknown.", "That check is of clean faces. Among spectators only two values were checked, water's binding among O on Ru and CO's barrier to burning among O on Rh (with 0.44 of a layer, against the measured 0.5), and the mean absolute error was 0.18 eV (20% of the mean size) in rev-vdW-DF2, 0.33 (37%) in r²SCAN+rVV10, 0.18 (21%) in optB88-vdW and 0.27 (30%) in RPBE. These are too few for a pass.", "A lower arrangement may exist. A fragment that is no step's reactant has seldom had such a start.", "Of 161 random states and tops on covered faces, a search twice as long from another seed found one lower by over 0.1 eV for 29 (18%), by 1.12 eV at most, and only a higher one for 25. It found one for 1 of the 2 that had none.", "In 14 random cases with no spin in the narrower cells, VASP's r²SCAN+rVV10 gave the saddles' heights over their two ends within 0.008 eV of this program's on average (1.0% of their mean size), and 0.04 eV at worst."], "outcome": "The top is a saddle that was converged on DFT's forces, with a negative curvature along its mode. DFT relaxations from its two sides gave the structures before and after it. Those could stop at 0.05 eV/Å, so either may be a shelf and no true minimum.", "top_above_the_reactants_eV": {"covered": {"rev-vdW-DF2": 1.45, "r²SCAN+rVV10": 1.41, "optB88-vdW": 1.5, "RPBE": 1.74, "range": "0.33 eV, 22% of their mean size (0.09 eV without RPBE)"}, "clean": {"rev-vdW-DF2": 0.94, "r²SCAN+rVV10": 1.05, "optB88-vdW": 0.96, "RPBE": 1.28}}, "top_above_the_free_molecule_eV": {"covered": {"rev-vdW-DF2": -3.06, "r²SCAN+rVV10": -3.64, "optB88-vdW": -2.93, "RPBE": -2.25, "range": "1.39 eV, 47% of their mean size (0.71 eV without RPBE)", "signs": "agree"}, "clean": {"rev-vdW-DF2": -2.09, "r²SCAN+rVV10": -2.51, "optB88-vdW": -2.0, "RPBE": -1.4}}, "top_above_the_products_eV": {"covered": {"rev-vdW-DF2": 0.93, "r²SCAN+rVV10": 1.04, "optB88-vdW": 0.94, "RPBE": 1.14, "range": "0.21 eV, 21% of their mean size (0.11 eV without RPBE)"}, "clean": {"rev-vdW-DF2": 0.17, "r²SCAN+rVV10": 0.23, "optB88-vdW": 0.14, "RPBE": 0.11}}, "reaction_energy_eV": {"covered": {"rev-vdW-DF2": 0.52, "r²SCAN+rVV10": 0.37, "optB88-vdW": 0.57, "RPBE": 0.59, "range": "0.22 eV, 43% of their mean size (0.20 eV without RPBE)", "signs": "agree"}, "clean": {"rev-vdW-DF2": 0.78, "r²SCAN+rVV10": 0.82, "optB88-vdW": 0.82, "RPBE": 1.17}}, "rise_of_the_top_from_the_clean_face_eV": {"rev-vdW-DF2": -0.97, "r²SCAN+rVV10": -1.13, "optB88-vdW": -0.93, "RPBE": -0.85, "range": "0.28 eV, 29% of their mean size (0.20 eV without RPBE)", "signs": "agree"}, "rates": {"about": "By transition-state theory, at kT/h over the highest in free energy of the top and the two sides, with no tunnelling, diffusion or count of equivalent paths. Where two fragments meet, a constant is per site, and is to be multiplied by both coverages. The adsorbate's atoms vibrate harmonically on a rigid slab, with imaginary modes and those under 50 cm⁻¹ raised to that, which understates the entropy of what is loosely bound. They leave out the layer's own vibrations and the entropy of its arrangements.", "°C": [200, 300, 400], "forward": {"rev-vdW-DF2_zero_point_change_to_the_top_eV": -0.01, "rev-vdW-DF2_prefactor_over_the_top_at_300_°C_per_s": "2.2e+12", "log10_rate_constant_per_s": {"rev-vdW-DF2": [-3.0, -0.3, 1.6], "r²SCAN+rVV10": [-2.6, 0.1, 1.9], "optB88-vdW": [-3.5, -0.8, 1.2], "RPBE": [-6.0, -2.8, -0.6], "range": [3.4, 2.9, 2.5], "range_without_RPBE": [0.9, 0.9, 0.7]}}, "backward": {"rev-vdW-DF2_zero_point_change_to_the_top_eV": -0.01, "rev-vdW-DF2_prefactor_over_the_top_at_300_°C_per_s": "2.3e+12", "log10_rate_constant_per_s": {"rev-vdW-DF2": [2.6, 4.3, 5.5], "r²SCAN+rVV10": [1.4, 3.3, 4.7], "optB88-vdW": [2.5, 4.2, 5.4], "RPBE": [0.3, 2.4, 3.9], "range": [2.3, 1.9, 1.6], "range_without_RPBE": [1.2, 1.0, 0.8]}}, "from_the_gas": {"about": "Of an ideal gas that is trapped at every collision, and then either leaves or takes this step, on 15 sites a nm². It assumes a free way to where the path begins, which may be a ready hole in the layer, so the real chance may be orders of magnitude lower.", "collisions_per_site_and_s_at_10_Pa": [10000.0, 9300.0, 8600.0], "log10_chance_per_collision_if_the_way_in_is_free": {"rev-vdW-DF2": [0.0, 0.0, 0.0], "r²SCAN+rVV10": [0.0, 0.0, 0.0], "optB88-vdW": [0.0, 0.0, 0.0], "RPBE": [0.0, 0.0, 0.0], "range": [0.0, 0.0, 0.0], "range_without_RPBE": [0.0, 0.0, 0.0]}}}, "in_rev-vdW-DF2": {"apart": {"AlCl*": "Al to 2 Al; Al to a spectator's O (×3)", "Al*": "Al to 2 Al and 2 Rh; Al to a spectator's O (×3)", "Cl*": "Cl to 1 Al"}, "along_the_path": {"before": {"eV_against_the_top_on_the_structures_mesh": -1.41, "parting_Al1–Cl2_Å": 2.09, "bonded": "Al to 2 Al; Al to a spectator's O (×3)"}, "top": {"eV_against_the_top_on_the_structures_mesh": 0.0, "parting_Al1–Cl2_Å": 3.06, "bonded": "Al to 2 Al and 1 Rh; Cl to 1 Rh; Al to a spectator's O (×3)"}, "after": {"eV_against_the_top_on_the_structures_mesh": -0.25, "parting_Al1–Cl2_Å": 3.85, "bonded": "Al to 2 Al and 2 Rh; Cl to 1 Al and 1 Rh; Al to a spectator's O (×3)"}}, "at_the_top": {"bonds_to_the_slab_Å": {"Al1–Al(s)": [2.61, 2.84], "Al1–Rh(s)": [3.12], "Cl2–Rh(s)": [2.56]}, "bader_charge_e": 1.87, "bader_charges_e": {"Al1": 2.45, "Cl2": -0.58}, "work_function_eV": {"the_layer_alone": 5.78, "with_it": 5.5}, "wavenumbers_cm-1": "69 88 184 278 438 628", "to_the_nearest_spectators_Å": ["Al1–O(l) 1.68", "Al1–O(l) 1.76", "Al1–O(l) 1.78"], "structure_Å": "Al1 0.00 0.00 1.00; Cl2 2.07 -2.25 1.02; Al(s) -2.30 1.52 0.28; Al(s) 0.97 -0.65 -1.34; Rh(s) -1.77 -0.47 -1.53; Rh(s) 1.84 -2.99 -1.42; O(l) -1.28 0.93 1.58; O(l) -0.40 -1.34 -0.07; O(l) 1.32 0.70 0.03"}}, "doubts": ["The barrier to getting through the layer from the gas has no estimate here, and may be what limits this step.", "Some of these results are doubtful; see the notes after them."], "notes_on_the_results": {"doubts": ["AlCl*, with the layer, moves an atom of the slab by about 1.54 Å, so it doesn't simply lie on the face as that was cut.", "Al*, with the layer, moves an atom of the slab by about 1.61 Å, so it doesn't simply lie on the face as that was cut.", "Cl*, with the layer, moves an atom of the slab by about 1.94 Å, so it doesn't simply lie on the face as that was cut.", "On a rigid slab the saddle has no imaginary mode, so its lowest one is left out of the rates.", "The top, with the layer, moves an atom of the slab by about 1.63 Å, so it doesn't simply lie on the face as that was cut."]}, "run_times": ["a search for a fragment's layers with the learned potential PET-MAD (82 atoms): 1,553 s on 16 vCPUs (AMD EPYC).", "anneals by molecular dynamics, and relaxations with a learned potential, and not DFT (73 atoms): 100 s on one shared H100.", "relaxations with a learned potential, and not DFT (73 atoms): 2 s on one shared H100.", "rev-vdW-DF2 relaxation of a slab in our DFT code, 5 runs (73 atoms): 47 to 122 s each on 16 vCPUs (AMD EPYC).", "rev-vdW-DF2 single point on a slab in our DFT code, with a search for lower electronic states, 4 runs (73 to 75 atoms): 42 to 497 s each on 16 vCPUs (AMD EPYC, Intel Xeon).", "a search for a fragment's poses with the learned potential PET-MAD (66 atoms): 91 s on 16 vCPUs (AMD EPYC).", "a search for a step's saddles with the learned potential PET-MAD, 2 runs (66 to 75 atoms): 384 to 1,124 s each on 16 vCPUs (AMD EPYC).", "a search for a fragment's poses among spectators with the learned potential PET-MAD (75 atoms): 326 s on 16 vCPUs (AMD EPYC).", "rev-vdW-DF2 search for a saddle and its ends in our DFT code, with the learned potential PET-MAD choosing the steps (75 atoms): 405 s on 16 vCPUs (AMD EPYC).", "r²SCAN+rVV10 single point on a slab in our DFT code, with a search for lower electronic states, 2 runs (73 to 75 atoms): 109 to 145 s each on 16 vCPUs (AMD EPYC).", "optB88-vdW single point on a slab in our DFT code, with a search for lower electronic states, 2 runs (73 to 75 atoms): 28 to 110 s each on 16 vCPUs (AMD EPYC, Intel Xeon).", "RPBE single point on a slab in our DFT code, with a search for lower electronic states, 2 runs (73 to 75 atoms): 57 to 62 s each on 16 vCPUs (Intel Xeon).", "rev-vdW-DF2 force constants of an adsorbate by finite differences in our DFT code (75 atoms): 227 s on 16 vCPUs (Intel Xeon)."]}